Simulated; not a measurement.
{"formula": "Mg2AsH", "space_group": "P2_1/m", "property": "Bader charges", "method": {"name": "r²SCAN, with Bader's analysis of the density", "program": "our DFT code", "known_error": "In our tests on over 100 crystals, our DFT code's and VASP's mean charges of an element differed by 0.01 e in the median, and by about 0.3 e at most, in perchlorates, where our DFT code's match a calculation with all the electrons."}, "notes": ["A Bader charge is not an oxidation state: in a salt it's usually smaller, and in an alloy it also counts how the atoms share the space.", "Our own script averages the atoms' charges, and gives any maximum of the density on a bond between two like atoms of a non-metal or metalloid to those atoms.", "The remaining notes are on the crystal's structure and ground state.", "The gap in r²SCAN is typically 20 to 30% too narrow, by our tests."], "caution": "The crystal's structure or ground state is in some doubt; see the notes after the results.", "structure": {"cell": {"a": 6.194, "b": 4.147, "c": 7.052, "beta": 111.04}, "sites": [["Mg", "2e", 0.1741, 0.25, 0.1636], ["Mg", "2e", 0.7796, 0.25, 0.3755], ["As", "2e", 0.058, 0.25, 0.7659], ["H", "2e", 0.474, 0.25, 0.3246]], "relaxed_in": "r²SCAN", "starting_structure": "a calculated one from the Alexandria database"}, "values": {"mean_charges_e": {"Mg": 1.63, "As": -2.41, "H": -0.84}, "mean_basin_volumes_Å3": {"Mg": 7.2, "As": 50.7, "H": 19.2}}, "ground_state": {"method": "r²SCAN", "program": "our DFT code", "energy_above_hull_meV_per_atom": 68, "magnetic_order": "none"}, "notes_on_the_results": {"notes": ["The remaining notes are on the crystal's structure and ground state.", "The crystal's relaxation moved far from the starting structure."]}, "run_times": {"this_property": ["Our DFT code, r²SCAN single point with Bader charges (8 atoms, 240 k-points): 12 s on 4 vCPUs (Intel Xeon)."]}}